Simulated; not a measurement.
{"formula": "TiMoN2", "space_group": "P4/mmm", "property": "barrier to an atom's migration", "of": {"atom": "N", "mechanism": "vacancy", "path": "the easiest"}, "method": {"name": "a search for hops in the learned potential PET-OMat, which gave no path to be calculated in r²SCAN", "program": "UPET 0.3.1 and ASE 3.30", "known_error": "Nonmetals' vacancies in metals weren't tested against measurements, but plain r²SCAN missed 15 measured barriers of other vacancies by 0.12 eV on average; none of those tests was on a magnet."}, "notes": ["Within one search, any second potential only recalculates the energies, with no atom moved, and its figures aren't given here."], "caution": "Some of these results are doubtful; see the notes after them.", "values": {"barrier_eV": null}, "structure": {"cell": {"a": 3.03, "c": 4.3}, "sites": [["Ti", "1a", 0, 0, 0], ["Mo", "1d", 0.5, 0.5, 0.5], ["N", "1b", 0, 0, 0.5], ["N", "1c", 0.5, 0.5, 0]], "relaxed_in": "r²SCAN", "starting_structure": "an ordered model of a disordered alloy, made by putting other elements into a structure from the Materials Project or the Crystallography Open Database and relaxing it with the learned potential PET-OMat"}, "ground_state": {"method": "r²SCAN", "program": "dft", "energy_above_hull_meV_per_atom": 195, "magnetic_order": "antiferromagnetic"}, "notes_on_the_results": {"notes": ["No barrier is given, since the perfect crystal is unstable in the learned potential PET-OMat: relaxed from small random shifts, its atoms end up to 0.2 Å from their sites, and its energy falls by 82 meV per atom, which is too far for the search to follow hops between those sites. That rests on structures that the potential relaxed and DFT didn't.", "The remaining notes are on the crystal's structure and ground state.", "Only some starts reach its moments, and DFT often gives such a metal moments that the real one lacks, so this one's may not be real."]}, "run_times": {"this_property": ["The learned potential PET-OMat, relaxations and nudged elastic bands for a vacancy's hops, unfinished (63 atoms): 15 s on 16 vCPUs (AMD EPYC)."]}}